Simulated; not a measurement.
{"formula": "Pd8InSn2", "space_group": "C2/m", "property": "orbital make-up of the electronic states", "method": {"name": "r²SCAN, with Löwdin's projections of the states", "program": "our DFT code", "known_error": "In our tests on 61 crystals, our DFT code and VASP agreed within 0.05 eV on a centre and 1 point on a share nine times in ten, but another choice of orbitals often changes a share by 10 to 60% of itself, and typically moves a centre by 0.1 eV, or by 0.3 for an early metal's d and 0.7 for a metal's p."}, "notes": ["Our DFT code projects the states on free atoms' orbitals, made orthogonal by Löwdin's method, and our own script averages over energy, so counts and shares are approximate.", "A shell's centre is the mean energy of the middle 80% of its filled states, over all its element's atoms, and its marks are the means around their 10% and 90% points. Its count includes its share of the bonds, so a formally empty shell has one too.", "Energies are from the Fermi level, and states are counted down to −12 eV, or −17 for In 5s, In 5p, Sn 5s and Sn 5p. A shell may have gaps between its marks, so its centre is a mean and needn't be a level. Weight in a distant band can pull a mark far out, and the centre too.", "Densities of states are of both spins, and are converged to about 5%, except beside narrow peaks and in dips. Those at the Fermi level are averaged over about 0.1 eV, so beside a steep edge they take in its tail.", "The rest of the states lies in shells that aren't named, such as most elements' outer s, or in no orbital, as between the atoms. Most metals' empty p shells aren't projected on, so their neighbours' counts and shares take in part of that weight.", "These states are calculated without spin–orbit coupling, which would split In 5p and Sn 5p."], "values": {"filled_shells": {"Pd 4d": {"electrons_per_atom": 9.4, "centre_eV": -2.82, "lower_mark_eV": -4.7, "upper_mark_eV": -1.1}, "In 5s": {"electrons_per_atom": 1.1, "centre_eV": -6.28, "lower_mark_eV": -7.5, "upper_mark_eV": -1.6}, "In 5p": {"electrons_per_atom": 2.0, "centre_eV": -3.47, "lower_mark_eV": -5.6, "upper_mark_eV": -0.7}, "Sn 5s": {"electrons_per_atom": 1.3, "centre_eV": -8.17, "lower_mark_eV": -9.9, "upper_mark_eV": -2.2}, "Sn 5p": {"electrons_per_atom": 2.5, "centre_eV": -4.08, "lower_mark_eV": -6.1, "upper_mark_eV": -0.8}}, "states_at_the_fermi_level_per_eV_per_atom": 0.43, "mean_states_per_eV_per_atom_in_ranges_from_the_fermi_level": {"−1.5 to 0 eV": 0.9, "−0.3 to 0 eV": 0.42, "0 to 0.3 eV": 0.42, "0 to 1.5 eV": 0.33}, "shares_at_the_fermi_level_percent": {"Pd 4d": 54, "Sn 5p": 17, "In 5p": 8, "Sn 5s": 5, "In 5s": 2, "the rest": 14}, "states_at_the_fermi_level_per_eV_per_atom_of_its_element": {"Pd 4d": 0.32, "In 5s": 0.099, "In 5p": 0.37, "Sn 5s": 0.13, "Sn 5p": 0.41}}, "structure": {"cell": {"a": 14.47, "b": 4.11, "c": 6.396, "beta": 108.43}, "sites": [["Pd", "4i", 0.0925, 0, 0.4608], ["Pd", "4i", 0.1746, 0, 0.9227], ["Pd", "4i", 0.3461, 0, 0.7799], ["Pd", "4i", 0.4648, 0, 0.2642], ["In", "2a", 0, 0, 0], ["Sn", "4i", 0.2911, 0, 0.3336]], "relaxed_in": "r²SCAN", "starting_structure": "a calculated one from the Alexandria database"}, "ground_state": {"method": "r²SCAN", "program": "our DFT code", "energy_above_hull_meV_per_atom": 54, "magnetic_order": "none"}, "notes_on_the_results": {"notes": ["Within 1.5 eV of the Fermi level the density of states, per eV and atom and averaged over about 0.1 eV, is highest (1.59) at −1.25 eV. Within 1.5 eV of the Fermi level it is lowest (0.24) at +1.45 eV.", "The remaining notes are on the crystal's structure and ground state.", "Another structure of this formula, one from Alexandria in space group Immm, lies 28 meV per atom below the crystal."]}, "run_times": {"this_property": ["Our DFT code, r²SCAN single point with density of states (11 atoms, 486 k-points, 3,179-point k-mesh for the density of states): 44 s on 16 vCPUs (AMD EPYC)."]}}